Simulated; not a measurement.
{"formula": "CaAu4Cd2", "space_group": "I4/mmm", "property": "plasma frequency and Fermi velocity", "method": {"name": "r²SCAN", "program": "The DFT code and BoltzTraP2 26.3.1", "known_error": "In our tests on 28 metals, its plasma frequencies missed the measured ones by 13% in the median and were mostly too high, most of all in the magnets Fe and FeSn, at 1.7 and 2.6 times the measured."}, "notes": ["BoltzTraP2 interpolated the bands from 6736 irreducible k-points. The sums over the Fermi surface are at 300 K, without spin–orbit coupling. The plasma frequency is Drude's, unscreened. All electrons are taken to have one mean free path λ, which isn't calculated. Correlations that make electrons heavier are left out."], "values": {"plasma_frequency_eV": 5.49, "rms_fermi_velocity_1e5_m_per_s": 8.9, "resistivity_times_mean_free_path_1e-16_ohm_m2": 16.5, "lowest_plasma_frequency_eV": 5.21, "highest_plasma_frequency_eV": 5.62, "resistivity_times_mean_free_path_along_best_axis_1e-16_ohm_m2": 15.7, "resistivity_times_mean_free_path_along_worst_axis_1e-16_ohm_m2": 18.3}, "structure": {"cell": {"a": 7.153, "c": 5.556}, "sites": [["Ca", "2a", 0, 0, 0], ["Au", "8h", 0.3032, 0.3032, 0], ["Cd", "4d", 0, 0.5, 0.25]], "relaxed_in": "r²SCAN", "starting_structure": "a calculated one from the Materials Project"}, "ground_state": {"method": "r²SCAN", "program": "dft", "energy_above_hull_meV_per_atom": 0, "magnetic_order": "none"}, "notes_on_the_results": {"notes": ["The plasma frequency is 5.62 eV in the ab plane and 5.21 along c, with a root mean square of 5.49.", "The resistivity times λ is 15.7 × 10⁻¹⁶ Ω m² in the ab plane and 18.3 along c, with a harmonic mean of 16.5."]}, "run_times": {"this_property": ["r²SCAN single point with band energies, 2 runs (7 atoms, 7×7×7 k-mesh): 14 s (bands at 60 k-points) and 20 s (bands at 150 k-points) on 4 vCPUs (AMD EPYC).", "r²SCAN single point with band energies, 14 runs (7 atoms, 7×7×7 k-mesh): from 9 s (bands at 320 k-points) to 26 s (bands at 1,347 k-points) on 16 vCPUs (AMD EPYC), summing to 3.9 min.", "BoltzTraP2, band interpolation and Boltzmann transport, 5 runs (7 atoms, 5 bands): from 8 s (60 irreducible k-points) to 36 s (2,376 irreducible k-points) on 4 vCPUs (AMD EPYC), summing to 71 s.", "BoltzTraP2, band interpolation and Boltzmann transport (7 atoms, 5 bands, 6,736 irreducible k-points): 3.1 min on 32 vCPUs (AMD EPYC).", "Together these used 2.8 vCPU-hours."]}}